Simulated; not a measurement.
{"material": "amorphous Si₇₄N₂₆ at 2.535 g/cm³", "family": "covalent amorphous films", "design": {"base": "Si", "second": "N", "second_percent": 26, "third": null, "third_percent": 0, "fourth": null, "fourth_percent": 0, "packing": 99}, "nominal_atomic_percent": {"N": 26.0, "Si": 74.0}, "method": "One cell of this glass, which learned potentials quenched from the melt and DFT then relaxed. One cell's values scatter about the glass's. Springs hindered gas molecules from forming while it was hot, and where there is Si they also hinder any O from bonding to C or H. The density is an input. So fast a quench leaves far more dangling bonds than a real film has, and the composition may really crystallise or unmix. VASP then calculated the cells in r²SCAN+rVV10 at one k-point, without spin. A cell counts as relaxed if no force is over 0.15 eV/Å. A learned potential proposes how the ions follow a strain or a field, and directions in which it slides are pinned. That can leave one cell's modulus a fifth too high. The moduli are Voigt's averages, an upper bound. Neighbours are counted within 0.4 Å of the sum of their covalent radii but not across four-membered rings, and their means are over the atoms other than hydrogen. The mean bond length averages each kind of bond's median, and leaves out bonds to hydrogen. The formation energy is from the elements' crystals and molecules, whose runs had their own cutoff and k-meshes, with no correction. The electrons' responses are plain r²SCAN's. The spectrum is of independent electrons on a finer mesh, with the empty bands raised by HSE06's shift. The index is at 633 nm, from ε∞ in a finite field, with that spectrum's dispersion. A defect's absorption can pull a cell's index below √ε∞.", "check_against_measurements": {"summary": "Against measurements on deposited films, at their measured densities, this method's mean error, and its root-mean-square error in a change, were: Young's modulus 15% high and 31% (9 cases, and 4 with no value); index 31% high and 76% (10 cases, and 7 with no value); dielectric constant κ 4% low and 23% (13 cases, and 1 with no value). Over amorphous materials of all sorts, they were 1% high and 2% for 50 bond lengths, and 1% high and 13% for 53 coordination numbers. The index did no better than predicting no change. No formation energy or thermal conductivity was compared.", "properties": {"Young's modulus": {"bar": "missed, with an error in a change of 31%, against a bar of 22% and 143% for predicting no change", "least_change_taken_as_resolved": "37%"}, "dielectric constant κ": {"bar": "missed, with an error in a change of 23%, against a bar of 15% and 40% for predicting no change", "least_change_taken_as_resolved": "27%"}, "mean bond length": {"bar": "missed, with an error in a change of 2.7% among films, against a bar of 2% and 22% for predicting no change", "least_change_taken_as_resolved": "4%"}, "mean coordination number": {"bar": "missed, with an error in a change of 13% (15% among films), against a bar of 10% and 69% for predicting no change", "least_change_taken_as_resolved": "17%"}}, "failed": {"refractive index": "an error in a change of 76%, against a bar of 3.5% and 18% for predicting no change"}}, "atoms_in_the_cell": {"N": 26, "Si": 74}, "density_g_per_cm3": 2.535, "youngs_modulus_gpa": 157.418, "mean_coordination": 3.74, "mean_bond_length_angstrom": 2.106, "formation_energy_ev_per_atom": -0.291, "pressure_gpa": -0.708, "bulk_modulus_gpa": 99.312, "shear_modulus_gpa": 63.69, "failures": [], "structure_from_the_learned_potential": {"cubic_cell_side_angstrom": 11.696, "positions_angstrom": {"N": [[3.927, 6.115, 10.893], [10.964, 2.412, 5.311], [10.264, 1.366, 0.732], [10.206, 4.998, 5.141], [10.01, 0.373, 9.858], [0.03, 11.271, 5.457], [2.826, 3.594, 11.039], [9.37, 3.549, 7.511], [0.991, 2.804, 1.237], [9.809, 0.748, 7.179], [0.053, 0.964, 3.079], [10.491, 3.466, 2.714], [9.67, 9.215, 9.463], [7.858, 1.906, 9.002], [3.516, 3.469, 2.103], [9.806, 3.361, 10.39], [0.027, 10.465, 8.169], [9.647, 7.799, 4.663], [9.457, 9.75, 6.594], [0.541, 1.851, 10.39], [2.0, 5.413, 1.248], [8.428, 6.139, 6.486], [7.801, 10.948, 8.463], [1.99, 1.718, 5.12], [7.17, 8.378, 8.042], [1.133, 4.064, 3.881]], "Si": [[11.658, 11.006, 2.485], [5.589, 8.859, 8.902], [9.437, 10.347, 2.835], [1.28, 1.746, 8.773], [7.949, 5.268, 2.874], [8.972, 6.222, 4.803], [5.828, 11.674, 2.988], [1.774, 2.189, 11.519], [5.523, 5.659, 7.984], [3.549, 1.347, 4.385], [8.94, 8.646, 10.967], [4.046, 7.015, 9.389], [6.871, 3.236, 3.355], [2.383, 5.323, 11.261], [0.156, 10.098, 0.268], [1.278, 3.753, 7.567], [3.658, 9.931, 7.771], [3.087, 9.812, 4.192], [5.501, 1.678, 0.025], [10.711, 10.986, 6.809], [6.52, 10.903, 9.671], [5.851, 9.894, 1.508], [11.251, 2.129, 1.935], [1.073, 7.286, 6.421], [3.333, 6.902, 5.671], [5.722, 7.978, 2.808], [2.052, 8.762, 0.176], [1.313, 9.239, 7.862], [3.505, 11.494, 2.658], [0.415, 6.038, 10.178], [4.844, 10.01, 5.764], [9.768, 5.086, 6.865], [8.271, 6.464, 11.057], [6.251, 1.523, 9.574], [6.522, 8.471, 5.038], [8.542, 9.455, 8.086], [3.688, 10.329, 0.628], [6.944, 5.084, 9.742], [7.192, 2.306, 5.501], [3.249, 0.409, 8.692], [6.795, 6.493, 1.308], [11.394, 7.832, 4.56], [10.548, 1.764, 10.757], [3.505, 0.548, 11.083], [8.789, 9.271, 5.003], [10.053, 4.942, 1.876], [2.03, 3.466, 5.336], [10.862, 10.506, 9.737], [1.82, 7.934, 9.712], [5.374, 5.34, 11.544], [11.108, 3.819, 4.273], [7.575, 10.387, 11.692], [8.866, 0.323, 1.228], [10.137, 4.946, 11.208], [0.082, 5.699, 7.89], [8.842, 0.576, 8.61], [9.556, 2.23, 6.359], [1.853, 3.969, 2.226], [4.613, 2.205, 8.145], [5.551, 3.688, 6.661], [2.998, 3.445, 9.169], [10.206, 8.709, 1.265], [6.998, 1.547, 1.797], [3.969, 4.663, 5.286], [1.861, 7.057, 1.804], [0.724, 9.972, 4.418], [4.523, 3.327, 3.505], [5.607, 0.469, 5.26], [3.445, 7.636, 3.449], [8.607, 3.442, 9.105], [4.269, 3.478, 0.54], [0.363, 1.135, 4.778], [11.338, 6.972, 2.389], [7.004, 7.05, 6.891]]}}, "structure_relaxed_by_dft": {"cubic_cell_side_angstrom": 11.696, "positions_angstrom": {"N": [[3.938, 6.116, 10.869], [10.951, 2.408, 5.31], [10.252, 1.377, 0.741], [10.2, 5.004, 5.148], [10.017, 0.375, 9.858], [0.052, 11.26, 5.444], [2.828, 3.588, 11.02], [9.359, 3.551, 7.51], [1.0, 2.793, 1.241], [9.815, 0.74, 7.178], [0.054, 0.963, 3.083], [10.491, 3.472, 2.721], [9.684, 9.218, 9.459], [7.856, 1.895, 9.013], [3.515, 3.479, 2.093], [9.783, 3.375, 10.401], [0.028, 10.46, 8.168], [9.639, 7.791, 4.658], [9.456, 9.753, 6.58], [0.526, 1.877, 10.386], [2.0, 5.419, 1.226], [8.421, 6.135, 6.475], [7.809, 10.941, 8.458], [1.995, 1.752, 5.117], [7.157, 8.383, 8.031], [1.13, 4.074, 3.877]], "Si": [[11.623, 11.005, 2.489], [5.592, 8.868, 8.912], [9.405, 10.337, 2.838], [1.253, 1.757, 8.765], [7.938, 5.261, 2.877], [8.952, 6.216, 4.793], [5.884, 11.623, 3.044], [1.774, 2.176, 11.517], [5.511, 5.648, 7.963], [3.557, 1.374, 4.388], [8.958, 8.642, 10.96], [4.071, 7.012, 9.36], [6.858, 3.236, 3.334], [2.396, 5.32, 11.247], [0.176, 10.08, 0.283], [1.21, 3.753, 7.553], [3.665, 9.939, 7.79], [3.092, 9.816, 4.16], [5.483, 1.643, 0.024], [10.724, 10.981, 6.796], [6.556, 10.887, 9.7], [5.885, 9.884, 1.511], [11.255, 2.138, 1.944], [1.101, 7.285, 6.416], [3.415, 6.947, 5.733], [5.709, 7.958, 2.801], [2.101, 8.767, 0.188], [1.327, 9.243, 7.871], [3.577, 11.518, 2.69], [0.422, 6.036, 10.17], [4.809, 9.967, 5.77], [9.767, 5.096, 6.871], [8.267, 6.483, 11.045], [6.248, 1.506, 9.581], [6.507, 8.461, 5.026], [8.548, 9.449, 8.077], [3.707, 10.359, 0.649], [6.955, 5.097, 9.714], [7.192, 2.297, 5.488], [3.212, 0.422, 8.645], [6.796, 6.488, 1.302], [11.399, 7.828, 4.569], [10.536, 1.773, 10.76], [3.488, 0.532, 11.048], [8.785, 9.269, 4.994], [10.058, 4.952, 1.89], [2.024, 3.502, 5.339], [10.875, 10.511, 9.739], [1.823, 7.953, 9.723], [5.377, 5.315, 11.546], [11.108, 3.827, 4.283], [7.612, 10.385, 0.02], [8.859, 0.34, 1.265], [10.137, 4.948, 11.222], [0.069, 5.729, 7.893], [8.846, 0.571, 8.608], [9.535, 2.216, 6.348], [1.852, 3.98, 2.222], [4.608, 2.215, 8.179], [5.542, 3.656, 6.655], [2.974, 3.473, 9.138], [10.2, 8.702, 1.271], [6.96, 1.523, 1.807], [3.959, 4.696, 5.289], [1.873, 7.064, 1.807], [0.738, 9.955, 4.396], [4.512, 3.348, 3.513], [5.596, 0.442, 5.297], [3.431, 7.62, 3.472], [8.588, 3.441, 9.105], [4.274, 3.468, 0.533], [0.376, 1.147, 4.783], [11.347, 6.977, 2.395], [6.994, 7.043, 6.884]]}}, "run_times": ["melt and quenches on learned NEPs in LAMMPS, and an anneal on PET-MAD-S 1.6, 6 runs (100 atoms): 3,930 to 4,200 s each on 4 vCPUs (AMD EPYC).", "r²SCAN+rVV10 relaxation in VASP, 6 runs (100 atoms): 392 to 981 s each on 16 vCPUs (AMD EPYC).", "r²SCAN response to a field in VASP, 3 runs (100 atoms): 1,556 to 3,380 s each on 16 vCPUs (AMD EPYC).", "r²SCAN+rVV10 force constants in VASP, 3 runs (100 atoms): 647 to 944 s each on 16 vCPUs (AMD EPYC).", "r²SCAN+rVV10 elastic constants in VASP, 6 runs (100 atoms): 1,069 to 1,561 s each on 16 vCPUs (AMD EPYC).", "HSE06 levels in VASP, 4 runs (100 atoms): 108 to 450 s each on 16 vCPUs (AMD EPYC).", "r²SCAN optical spectrum in VASP, 4 runs (100 atoms): 490 to 787 s each on 16 vCPUs (AMD EPYC, Intel Xeon).", "r²SCAN response to a field in VASP, with no result: 83 s on 16 vCPUs (AMD EPYC)."]}